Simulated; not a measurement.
{"formula": "La3Rh2B2N3", "space_group": "I4/mmm", "property": "optical response and colour of a metal", "method": {"name": "r²SCAN", "program": "dft", "known_error": "In our tests on 21 metals, its reflectance near 633 nm missed the measured one by 4 percentage points in the median, but by 19 to 28 in copper, TiN and AuAl₂, and in an earlier test by 38 in VN."}, "notes": ["The spectrum is that of independent particles, without local fields or spin–orbit coupling. The free electrons' damping isn't calculated, but taken as 0.1 eV. The transitions between bands are smeared by 0.1 eV, and their lifetimes, which would smooth peaks and dips, are left out.", "A reflectance is a flat surface's at normal incidence, and the colour is that of its mirror reflection in daylight. They and ε are means over polarisations. The film is free-standing and has that mean ε, and the sunlight is AM1.5G. The sphere is far smaller than the wavelength, and a value for a range is a mean over photon energy.", "r²SCAN misplaces the f levels of La, so the transitions from or to them are unreliable.", "The lowest plasmon is taken as the first energy at which ε₁ rises through zero with an ε₂ under 2, or under 5 if that zero is sharp. The strongest peak of energy loss can lie far higher. Over 8 eV ε₁ often grazes zero, so the plasmon can be many eV wide, and another zero could have counted. Its energy hasn't been tested against measurement."], "values": {"unscreened_plasma_energy_of_free_electrons_eV": 3.74, "least_unscreened_plasma_energy_over_polarisations_eV": 3.08, "polarisation_of_plasmon_and_onset": "across c", "lowest_plasmon_eV": 12.06, "interband_onset_eV": null, "reflectance_percent": {"450 nm": 37, "550 nm": 40, "633 nm": 36, "650 nm": 35}, "permittivity_at_633_nm": {"ε1": 11, "ε2": 8.7}, "interband_ε2": {"0.5 eV": 4.5, "0.75 eV": 2.8, "1 eV": 2.4, "1.25 eV": 4.0, "1.5 eV": 5.0, "2 eV": 9.0, "3 eV": 11, "5 eV": 6.3}, "colour_CIELAB": {"L*": 69, "a*": -4, "b*": 2, "C*": 5}, "sunlight_absorbed_by_an_opaque_piece_percent": 60, "daylight_through_a_10_nm_film_percent": 35, "width_of_hyperbolic_range_eV": 0.14, "absorption_of_a_small_sphere_in_water_um2_per_um3": {"400 to 700 nm": 14, "700 to 1350 nm": 9.6}, "mean_interband_ε2_from_800_to_2500_nm": 3.5}, "structure": {"cell": {"a": 3.847, "c": 20.245}, "sites": [["La", "2a", 0, 0, 0], ["La", "4e", 0, 0, 0.373], ["Rh", "4d", 0, 0.5, 0.25], ["B", "4e", 0, 0, 0.1962], ["N", "2b", 0, 0, 0.5], ["N", "4e", 0, 0, 0.124]], "relaxed_in": "r²SCAN", "starting_structure": "a calculated one from the Open Quantum Materials Database"}, "ground_state": {"method": "r²SCAN", "program": "dft", "energy_above_hull_meV_per_atom": 0, "magnetic_order": "none"}, "notes_on_the_results": {"notes": ["The free electrons' plasma energy is 3.74 eV (4.0 across c and 3.1 along c). The plasmon is given for light polarised across c, where the crystal conducts best. That polarisation's ε₁ first rises through zero at 1.15 eV, but with an ε₂ of 4.7 that is too damped to count as a plasmon. With such a loss a zero counts only if its width is under a fifth of its energy, and this one's width is 0.34 eV. The lowest zero that is sharp, or has little loss, is the plasmon at 12.06 eV.", "Up to 8 eV, the mean ε₂ of the transitions between bands has a local peak of 12 at 2.4 eV. For light polarised across c, the ε₂ of the transitions between bands is already over 1 at 0.3 eV, the lowest energy that is looked at, so no onset is given. A clear window, in which it stays under 1 just above the plasmon, is looked for only where the plasmon lies under 5 eV.", "At 633 nm, by axis, ε is 6.9 + 7.7i across c and 19 + 11i along c. Depending on the polarisation, it reflects 32% across c and 43% along c, a contrast of 11 points.", "Between 0.5 and 5 eV, a small sphere of it in water absorbs with its most prominent peak at 1.05 eV, where its cross-section for each volume is 19 μm² per μm³ and ε is −3.5 + 4.1i for the polarisation that absorbs most. By 5 eV that cross-section has risen further, to 44. The sphere's plasmon needs ε₁ near −3.5 and a small ε₂.", "From 0.89 eV to 1.03 eV the crystal is hyperbolic: ε₁ is negative for one polarisation and positive for another, and in both larger in size than ε₂. The loss matters least at 0.96 eV, where ε is −7.4 + 4.5i across c and 5.2 + 3.0i along c. Its lower end is set by the positive ε₁, and just beyond it ε is 3.1 + 3.3i along c. Its upper end is set by the negative ε₁, and just beyond it ε is −3.9 + 4.1i across c."]}, "run_times": {"this_property": ["r²SCAN single point with independent-particle optics (10 atoms, 512 k-points, 138 bands, k·p interpolation between the k-points): 1.7 min on 4 vCPUs (AMD EPYC)."]}}